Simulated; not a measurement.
{"material": "amorphous In₁₉Te₈₁", "family": "selector and phase-change alloys", "design": {"base": "Te", "second": "In", "second_percent": 19, "third": null, "third_percent": 0, "fourth": null, "fourth_percent": 0}, "nominal_atomic_percent": {"In": 19.0, "Te": 81.0}, "method": "One cell of this glass. A learned potential (a NEP) made a melt of about 100 atoms at 1400 K. The DFT code then cooled it on r²SCAN+rVV10's own forces, from 1200 to 300 K at 14 K/ps under 0.3 GPa, at Γ, with large-core PAW datasets, a cutoff of 300 eV, a smearing of 0.15 eV, steps of 12 fs and a loose convergence of the electrons. It then relaxed the atoms and the volume at 0 K, with its usual datasets. One cell's values scatter about the glass's. The load was chosen to bring six trial glasses near their measured densities when a learned potential cooled them. So fast a quench leaves more disorder than a real glass has, and the composition may really crystallise or unmix. The DFT code calculated the cells in r²SCAN+rVV10 at Γ, without spin. A cell counts as relaxed if no force is over 0.15 eV/Å. A learned potential proposes how the ions follow a strain or a field, and directions in which it slides are pinned. That can leave one cell's modulus a fifth too high. The moduli are Voigt's averages, an upper bound. Neighbours are counted within 0.4 Å of the sum of their covalent radii but not across four-membered rings, and their means are over the atoms. The mean bond length averages each kind of bond's median. The formation energy is from the elements' crystals, in the same build and at the same cutoff but on their own k-meshes, with no correction. The electrons' responses are plain r²SCAN's. ε∞ and the Born charges are by perturbation theory, on a shifted 2×2×2 mesh. The spectrum is the DFT code's, of independent electrons on a 2×2×2 mesh, with the empty bands raised by HSE06's shift. Tauc's line is fitted where α is 100,000 to 400,000 per cm. The index is at 1550 nm, from that spectrum alone. The index leaves out the defects' absorption, below the Tauc gap or under 0.25 eV in r²SCAN. From that cut up to the foot of the range of Tauc's fit, or to 0.2 eV above the cut if that is higher, ε₂ is capped by a curve of Tauc's form, (1 − cut/E)², which is scaled to meet the spectrum there, so that ε₂ falls to zero with no step. That shape is a choice. The cut, and the share of ε₂ that the cap keeps, are the whole glass's. A nearly gapless cell's index can be a fifth from the others'. In plain r²SCAN this cell's gap is 0.79 eV at Γ, but 0.61 eV on the spectrum's mesh, so a gap at Γ overstates its band gap.", "check_against_measurements": "None of these values has been checked against measurements.", "atoms_in_the_cell": {"In": 20, "Te": 84}, "density_g_per_cm3": 5.641, "youngs_modulus_gpa": null, "mean_coordination": 2.654, "mean_bond_length_angstrom": 2.822, "formation_energy_ev_per_atom": -0.102, "static_dielectric_constant": 22.04, "refractive_index": 3.806, "tauc_gap_ev": 0.898, "bulk_modulus_gpa": null, "shear_modulus_gpa": null, "electronic_dielectric_constant": 13.456, "hse06_gap_between_levels_at_gamma_ev": 1.097, "failures": [], "structure_relaxed_by_dft": {"cubic_cell_side_angstrom": 15.648, "positions_angstrom": {"In": [[7.969, 7.212, 9.351], [5.106, 7.397, 0.298], [14.42, 8.342, 14.563], [0.891, 9.309, 11.482], [13.226, 12.146, 13.297], [4.776, 4.606, 5.414], [1.601, 13.216, 12.547], [12.986, 7.545, 4.749], [11.587, 6.153, 0.861], [11.009, 15.447, 7.616], [10.925, 14.468, 3.814], [3.482, 7.133, 8.512], [4.362, 1.356, 2.848], [6.446, 12.704, 8.246], [4.277, 6.944, 12.134], [15.042, 10.484, 3.455], [4.785, 15.248, 10.827], [6.019, 3.525, 14.664], [14.606, 1.363, 4.633], [12.059, 2.431, 2.013]], "Te": [[10.356, 8.423, 15.32], [4.685, 14.134, 4.77], [8.386, 0.718, 7.755], [0.719, 5.085, 6.306], [1.959, 0.831, 15.52], [5.156, 8.885, 2.633], [10.684, 3.672, 15.589], [1.888, 3.268, 7.97], [13.552, 7.129, 7.472], [13.574, 6.878, 12.32], [13.751, 3.845, 10.241], [13.778, 14.538, 3.46], [15.379, 11.749, 0.925], [14.482, 6.089, 0.612], [4.452, 4.422, 8.264], [12.371, 10.438, 4.536], [6.092, 0.499, 13.1], [15.084, 14.171, 14.179], [7.481, 11.263, 4.362], [3.135, 12.788, 1.3], [2.515, 6.676, 14.735], [6.768, 6.538, 4.75], [8.187, 14.392, 9.7], [10.427, 13.091, 6.204], [1.447, 9.341, 14.317], [2.724, 8.106, 6.057], [11.341, 9.205, 11.443], [3.796, 10.661, 6.147], [8.286, 11.71, 1.372], [14.291, 0.943, 12.874], [7.298, 12.675, 12.442], [9.498, 9.289, 2.193], [1.698, 6.741, 10.68], [6.133, 15.33, 1.426], [11.165, 4.376, 9.251], [7.824, 4.55, 8.536], [2.753, 10.105, 2.028], [10.309, 1.607, 4.181], [1.852, 15.445, 10.749], [6.271, 2.276, 4.754], [9.695, 8.593, 7.652], [10.796, 6.359, 3.534], [7.616, 9.951, 12.916], [8.878, 5.249, 6.062], [4.206, 3.876, 1.314], [10.42, 13.527, 1.227], [12.979, 10.476, 0.051], [3.893, 13.938, 7.393], [4.755, 0.813, 8.28], [1.795, 0.321, 2.583], [13.152, 11.071, 7.15], [0.958, 0.356, 6.262], [4.714, 4.168, 12.231], [7.427, 5.848, 15.617], [7.234, 4.067, 2.545], [15.38, 7.695, 3.265], [14.333, 1.56, 8.786], [12.858, 15.021, 9.663], [13.946, 10.653, 11.022], [5.051, 9.284, 13.751], [7.735, 2.562, 12.015], [10.205, 1.259, 11.436], [1.753, 11.62, 10.175], [1.108, 12.121, 4.98], [1.699, 3.576, 0.037], [12.246, 2.001, 6.282], [5.5, 8.478, 9.888], [8.991, 7.148, 11.993], [15.052, 13.619, 6.625], [6.519, 10.156, 6.902], [7.815, 1.8, 0.759], [3.831, 12.921, 14.273], [10.225, 4.614, 11.834], [2.361, 4.58, 4.075], [9.871, 10.601, 9.551], [14.197, 4.577, 13.787], [10.854, 15.634, 13.767], [14.306, 3.608, 3.107], [15.282, 9.26, 7.243], [10.623, 13.026, 12.848], [13.041, 15.631, 0.992], [4.901, 12.314, 10.889], [1.175, 1.968, 12.343], [7.539, 13.882, 5.454]]}}, "notes_on_the_results": {"why_null": "Values of youngs_modulus_gpa, bulk_modulus_gpa and shear_modulus_gpa that aren't known to be sound are left out."}, "run_times": ["melt and quench on a learned NEP in LAMMPS, and an anneal on PET-MAD-S 1.6, of which only 4 hot melts are used here, 6 runs (97 to 104 atoms): 622 to 675 s each on 4 vCPUs (AMD EPYC).", "r²SCAN+rVV10 dynamics in the DFT code, for one of a quench's four stages, 16 runs (97 to 104 atoms): 151 to 252 s each on one H100.", "r²SCAN+rVV10 relaxation, 4 runs (97 to 104 atoms): 129 to 179 s each on 8 vCPUs (AMD EPYC, Intel Xeon).", "r²SCAN optical spectrum and HSE06 levels in the DFT code, 4 runs (97 to 104 atoms): 181 to 542 s each on 16 vCPUs (AMD EPYC, Intel Xeon).", "r²SCAN+rVV10 elastic constants in the DFT code, with the ions' moves proposed by the learned potential PET-MAD-S 1.6, 4 runs (97 to 104 atoms): 261 to 750 s each on 16 vCPUs (AMD EPYC, Intel Xeon).", "r²SCAN response to a field in the DFT code, 4 runs (97 to 104 atoms): 24 to 42 s each on one H100.", "r²SCAN+rVV10 force constants in the DFT code, along moves proposed by the learned potential PET-MAD-S 1.6, 4 runs (97 to 104 atoms): 169 to 301 s each on 16 vCPUs (AMD EPYC, Intel Xeon)."]}